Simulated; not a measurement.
{"formula": "Li5TlO4", "space_group": "P4_2/nmc", "property": "point defect", "of": {"defect": "Tl vacancy"}, "method": {"name": "r²SCAN supercell at one k-point, searched from several starting structures in PBEsol, corrected for its size, and set against HSE06's band edges", "program": "VASP 6.6.1, with our DFT code for the band edges and the permittivity, and pydefect 0.10.1 for the correction"}, "notes": ["Charges from +3 to −3 were calculated, in a supercell of 160 atoms whose images lie 9.4 Å apart. There, at one mean-value k-point, away from Γ, VASP relaxed 50 defect structures with PBEsol, and then, with r²SCAN, the best at each charge that the defect held. A relaxation stops, often at its first step in the second functional, once it is predicted to gain under 4 meV more in the first or 8 meV in the second, and that gain is counted. One that runs out of steps may have up to 50 meV left. The size correction (after Kumagai and Oba) uses a static permittivity of 9.1 to 12.4 by axis.", "The remaining notes are on the crystal's structure and ground state.", "The gap in r²SCAN is typically 20 to 30% too narrow, by our tests."], "caution": "Some of these results are doubtful; see the notes after them.", "values": {"stable_charges": null, "transition_levels": null, "formation_energy_with_fermi_level_at_valence_band_top_eV": null, "formation_energy_with_fermi_level_in_mid_gap_eV": null}, "structure": {"origin_choice": 2, "cell": {"a": 13.197, "c": 4.707}, "sites": [["Li", "2a", 0.75, 0.25, 0.75], ["Li", "2b", 0.75, 0.25, 0.25], ["Li", "4d", 0.25, 0.25, 0.1543], ["Li", "8f", -0.0113, 0.0113, 0.25], ["Li", "8f", 0.1204, 0.8796, 0.25], ["Li", "16h", 0.11, 0.1413, 0.6849], ["Tl", "8g", 0.25, 0.5231, 0.7113], ["O", "8g", 0.25, 0.1338, 0.9117], ["O", "8g", 0.25, 0.6359, 0.0238], ["O", "16h", 0.0101, 0.1143, 0.9699]], "relaxed_in": "r²SCAN", "starting_structure": "a measured one from the Crystallography Open Database"}, "ground_state": {"method": "r²SCAN", "program": "our DFT code", "energy_above_hull_meV_per_atom": 0, "magnetic_order": "none"}, "notes_on_the_results": {"notes": ["The band edges are HSE06's, by our DFT code, 3.3 eV apart. Aligned by the mean electrostatic potential, HSE06's valence-band top lies 0.77 eV below r²SCAN's, and its conduction-band bottom 0.30 eV above r²SCAN's, whose gap is 2.24 eV with the supercell's settings. These values leave out spin–orbit coupling, which hardly changes the ground state's gap. Unless it is said below, a deep level stays put while those edges move, so its depth changes by that edge's shift.", "The defect's levels aren't settled, since at a charge of +3 and 0 a run didn't finish or didn't settle.", "The study goes on without counting those runs of the defect, so none of the numbers below is settled. As the Fermi level rises through the gap, the defect's charge goes from +3 to +2, then 0, then −2, then −3. (+3/+2) lies 0.38 eV above the valence-band top and 2.92 eV below the conduction-band bottom. (+2/0) lies 1.39 eV above the valence-band top and 1.91 eV below the conduction-band bottom. It takes more than one electron at once (negative U), and there the charge +1 lies 0.22 eV higher. (0/−2) lies 1.56 eV above the valence-band top and 1.75 eV below the conduction-band bottom. It takes more than one electron at once, but there the charge −1 lies 0.03 eV higher, so near that a negative U isn't shown. (−2/−3) lies 2.45 eV above the valence-band top and 0.85 eV below the conduction-band bottom.", "At a charge of −3, one Li atom nearby moves 3.4 Å, into the empty site, and then has 3 O at 1.94 to 2.08 Å. At a charge of −2, with one unpaired electron and 82% of the atoms' spin on one O, one Li atom nearby moves 3.5 Å, into the empty site, and then has 3 O at 1.91 to 2.04 Å. At a charge of 0, with one unpaired electron and 81% of the atoms' spin on one O, one Li atom nearby moves 3.1 Å, into the empty site, and then has 4 O at 1.90 to 2.03 Å, and two O have formed a bond of 1.54 Å. At a charge of +2, with one unpaired electron and 71% of the atoms' spin on two O, one O atom nearby moves 2.5 Å, into the empty site, and then has 2 O at 1.41 Å. At a charge of +3, one O atom nearby moves 2.3 Å, into the empty site, and then has 2 O at 1.42 to 1.46 Å, while one other O atom moves 1.9 Å towards the site, and 4 atoms have between them formed 3 O–O bonds of 1.42 to 1.48 Å.", "Formation energy, not settled: 4.53 eV with the Fermi level in mid-gap (1.56 eV at the valence-band top and 0.38 eV at the conduction-band bottom), under the conditions of growth that favour the defect most, with a chemical potential, counted from the element at 0 K, of −0.69 eV for Tl, in equilibrium with O₂ gas at 1000 K and 1 bar and solid Li₂O from the Materials Project. Under the conditions that favour it least, it costs 0.37 eV more.", "At a charge of +2 the defect can capture an electron from the conduction-band bottom, which frees 1.69 eV. Its luminescence isn't settled, since its levels aren't, so these numbers are only for information. The atoms then move, by 4.6 amu^½ Å in mass-weighted distance, and give 0.77 eV to phonons, so the emission peaks at 0.92 eV. Of that relaxation, 0.30 eV is the correction for the cell's size, mostly for the ions' polarisation beyond it. The motion and its forces are only those within the cell. By the forces that set off that motion, the phonons' mean energy is 89 meV, and so the Huang–Rhys factor is 8.6. That makes the band 0.62 eV wide at half its height in the cold, and 0.64 eV at 300 K. The two states' parabolas cross 0.28 eV up, which is the classical barrier to capture without light. Any error in HSE06's gap passes into these energies. This capture is at the level (+2/+1), 1.61 eV above the valence-band top and 1.69 eV below the conduction-band bottom. That isn't among the levels above, since the state at a charge of +1 misses being stable by 0.22 eV where it comes nearest. In that state, one O atom nearby moves 3.1 Å, into the empty site, and then has 1 O at 1.43 Å.", "At a charge of +3, +2, +1 and 0 at least one starting structure didn't settle, or rearranged the whole cell, and is left out. At a charge of −1 or above, the vacancy's holes can bond the anions around it in many ways. So further starting structures brought those anions together, or moved one towards the empty site. The most promising new structures, if any, were also relaxed in r²SCAN, and count where it finds them clearly lower. A still lower one isn't ruled out.", "At a charge of −3, −2 and 0 it has in effect become Li on Tl's site beside a vacancy of Li. No barrier to that change was calculated, so a plain vacancy may persist, with other levels. Only the nearest neighbours are listed, so longer bonds may be left out."], "on_the_method": {"known_error": "This sort of defect wasn't checked systematically, but donors' levels deeper than 0.1 eV were 0.4 eV from measured ones on average, and anion vacancies' 0.6 eV; formation energies were 0.5 eV off for Schottky and Frenkel pairs, nearly all in halides, and a like calculation of neutral oxygen vacancies was 0.8 eV off."}}, "run_times": {"this_property": ["Our DFT code, HSE06 single point with band energies (80 atoms, 12 k-points, bands at 2 k-points): 6.7 min on 32 vCPUs (Intel Xeon).", "Our DFT code, r²SCAN single point with band energies (80 atoms, 32 k-points, bands at 4 k-points): 31 s on 16 vCPUs (Intel Xeon).", "Our DFT code, r²SCAN DFPT Γ-point phonons, permittivity and Born charges with their ground state (80 atoms, 16 k-points, further k-points of its own for the field's response): 6.9 min on 16 vCPUs (Intel Xeon).", "pydefect, finite-size charge corrections, 58 runs: 2 to 6 s each on 4 vCPUs, summing to 2.9 min.", "Its runs, timed or not, include those on the perfect crystal, and any on an element, but not those behind its hull of competing phases."]}}